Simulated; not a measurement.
{"material": "VB on Si(001)", "family": "metallic compounds on silicon and germanium", "design": {"semiconductor": "Si", "face": "(001)", "contact": "VB"}, "name": "VB on Si(001)", "semiconductor": "Si", "semiconductor_face": "(001)", "contact": "VB", "contact_structure": "relaxed from COD 2107291", "contact_space_group": "Cmcm", "spin": "none, so any magnetic order is left out", "terminating_element": null, "segregated_element": null, "method": "Periodic cells of alternating semiconductor and contact, each with two interfaces and its own orientation of the contact, which takes the strain. The learned potential PET-MAD chose each cell's endings and arrangement. Our DFT code then relaxed all but the semiconductor's middle in r²SCAN (PAW, 480 eV). A barrier joins r²SCAN's Fermi level to the bulk's HSE06 band edges through the electrostatic potential in that middle, with spin–orbit coupling in the valence edge. It and the interface energy are means of the cell's two interfaces. The interface energy is against the bulk semiconductor and the strained contact, whose strain energy is the learned potential's, at the chemical potentials given, which are in the middle of any range that is left free, and against the pure element for any added atoms. That with no reservoir has each cell at the potentials that favour it least, of those that the two crystals allow. A relaxation has settled once its forces are under 0.12 eV/Å and the next step promises under 0.03 eV, or once they are under 0.35 eV/Å and two steps have gained under 0.03 eV.", "check_against_measurements": {"summary": "This method failed its comparison with measurements on such contacts. Against published barriers of 12 compound contacts on Si and Ge, half of them sputtered nitrides and most with one reading, it was 0.30 eV off (root mean square). The difference between two contacts was 0.36 eV off, which is worse than the 0.26 eV of predicting none, and had the right sign in only 7 of 18 pairs that differ by 0.2 eV or more. Three of the nitrides, including the worst miss, had an amorphous layer at the interface, which the calculation lacks, but it fails without them too. SiGe and interface energies are unchecked. So these values are this method's, and aren't known to be a real contact's.", "properties": {}}, "notes": ["every interface is clean and at 0 K; the search lets the outer 3 to 4 Å of each crystal mix, which for a reactive metal can take up most or all of the contact, as that may be only 11 Å thick", "the search is short and can miss the lowest arrangement, and the barriers have no image lowering or band bending", "the k-mesh is shifted to leave out the zone's centre, so states at a band's very edge aren't sampled; a negative barrier means that the Fermi level lies in the band, and its size is rough", "VASP supplied the band edges' small steps from the k-mesh to the true extrema, and the spin–orbit shift"], "electron_barrier_eV": 0.5, "hole_barrier_eV": 0.62, "hse06_band_gap_eV": 1.12, "interface_energy_J_per_m2": 2.05, "interface_energy_with_no_reservoir_J_per_m2": 2.62, "values_are": "means over the cells", "cells_without_a_result": 0, "barrier_standard_error_eV": 0.08, "barrier_standard_error_is": "from the 0.14 eV by which such a contact's cells usually scatter", "chemical_potentials_against_the_elements_eV": {"Si": 0.0, "V": -0.92, "B": -0.92}, "cells": [{"contact_face": "(010)", "contact_strains_percent": [2.8, 0.4], "area_angstrom2": 74.0, "formula": "B64Si90V66", "electron_barrier_eV": 0.55, "hole_barrier_eV": 0.57, "interface_energy_J_per_m2": 2.02, "rough_electron_barriers_at_the_semiconductors_upper_and_lower_faces_from_the_field_in_its_middle_eV": [0.66, 0.43], "depth_of_the_deepest_atom_whose_bonding_differs_from_the_bulks_angstrom": 4.0, "k_mesh": [4, 4, 1], "largest_force_eV_per_angstrom": 0.046, "relaxation_settled": true, "thickest_mixed_layer_angstrom": 0.3, "contact_atoms": 130, "contact_atoms_over_3.6_angstrom_from_the_semiconductors": 81, "structure_from_the_learned_potential": {"lattice_angstrom": [[3.846, 7.693, 0.0], [-7.693, 3.846, 0.0], [0.946, -4.82, 39.731]], "species": ["V", "V", "V", "V", "V", "V", "V", "V", "B", "B", "B", "B", "B", "B", "B", "B", "B", "B", "B", "B", "B", "B", "B", "B", "V", "V", "V", "V", "V", "V", "V", "V", "Si", "Si", "Si", "Si", "Si", "V", "Si", "Si", "Si", "Si", "Si", "Si", "Si", "Si", "Si", "Si", "Si", "Si", "Si", "Si", "Si", "Si", "Si", "Si", "Si", "Si", "Si", "Si", "Si", "Si", "Si", "Si", "Si", "Si", "Si", "Si", "Si", "Si", "Si", "Si", "Si", "Si", "Si", "Si", "Si", "Si", "Si", "Si", "Si", "Si", "Si", "Si", "Si", "Si", "Si", "Si", "Si", "Si", "Si", "Si", "Si", "Si", "Si", "Si", "Si", "Si", "Si", "Si", "Si", "Si", "Si", "Si", "Si", "Si", "Si", "Si", "Si", "Si", "Si", "Si", "Si", "Si", "Si", "Si", "V", "Si", "Si", "Si", "Si", "Si", "Si", "Si", "V", "V", "V", "V", "V", "V", "V", "V", "B", "B", "B", "B", "B", "B", "B", "B", "B", "B", "B", "B", "B", "B", "B", "B", "V", "V", "V", "V", "V", "V", "V", "V", "V", "V", "V", "V", "V", "V", "V", "V", "B", "B", "B", "B", "B", "B", "B", "B", "B", "B", "B", "B", "B", "B", "B", "B", "V", "V", "V", "V", "V", "V", "V", "V", "V", "V", "V", "V", "V", "V", "V", "V", "B", "B", "B", "B", "B", "B", "B", "B", "B", "B", "B", "B", "B", "B", "B", "B", "V", "V", "V", "V", "V", "V", "V", "V"], "cartesian_positions_angstrom": [[-5.13, 5.755, -13.716], [1.585, 4.808, -13.715], [-4.173, 2.872, -13.711], [-3.227, 9.615, -13.703], [0.619, 7.693, -13.707], [-0.331, 0.955, -13.706], [-1.291, 3.833, -13.715], [-2.261, 6.725, -13.7], [-4.174, 7.687, -13.041], [-6.097, 3.839, -13.035], [2.537, 6.749, -13.038], [-3.205, 4.79, -13.042], [0.64, 2.871, -13.043], [-1.304, 8.647, -13.024], [-0.346, 5.768, -13.034], [-2.259, 1.909, -13.028], [-5.607, 7.2, -12.123], [-4.641, 4.305, -12.095], [1.089, 6.262, -12.09], [-0.797, 2.384, -12.095], [-3.708, 11.068, -12.077], [0.137, 9.124, -12.064], [-1.771, 5.256, -12.096], [-2.76, 8.177, -12.033], [-3.639, 6.227, -11.33], [-1.787, 10.076, -11.348], [-4.698, 9.164, -11.369], [-2.719, 3.329, -11.377], [-0.889, 7.197, -11.347], [0.174, 4.306, -11.384], [-6.517, 5.285, -11.305], [2.066, 8.2, -11.324], [-5.483, 7.28, -10.017], [0.848, 6.305, -10.019], [-4.604, 4.285, -10.003], [-3.598, 11.007, -9.954], [-0.675, 2.532, -9.99], [-2.985, 8.238, -9.775], [-1.956, 5.906, -9.231], [-1.147, 9.689, -8.893], [-2.574, 1.849, -8.758], [-6.518, 5.505, -8.719], [2.572, 5.735, -8.634], [-1.959, 3.959, -7.665], [-1.929, 7.67, -7.546], [-5.767, 7.58, -7.492], [1.995, 7.716, -7.402], [-5.701, 3.738, -7.413], [-0.002, 7.66, -6.14], [-3.774, 3.91, -6.121], [-3.829, 7.653, -6.13], [-7.642, 3.846, -6.06], [-0.062, 3.862, -6.196], [0.0, 9.616, -4.76], [-3.846, 5.77, -4.76], [-3.846, 9.616, -4.76], [0.0, 1.923, -4.76], [0.0, 5.77, -4.76], [1.923, 5.77, -3.4], [-1.923, 1.923, -3.4], [-1.923, 5.77, -3.4], [-1.923, 9.616, -3.4], [-5.77, 5.77, -3.4], [1.923, 7.693, -2.04], [-1.923, 3.846, -2.04], [-1.923, 7.693, -2.04], [-5.77, 3.846, -2.04], [-5.77, 7.693, -2.04], [-3.846, 7.693, -0.68], [-7.693, 3.846, -0.68], [0.0, 3.846, -0.68], [0.0, 7.693, -0.68], [-3.846, 3.846, -0.68], [-3.846, 9.616, 0.68], [0.0, 1.923, 0.68], [0.0, 5.77, 0.68], [0.0, 9.616, 0.68], [-3.846, 5.77, 0.68], [-1.923, 5.77, 2.04], [-1.923, 9.616, 2.04], [-5.77, 5.77, 2.04], [1.923, 5.77, 2.04], [-1.923, 1.923, 2.04], [-1.923, 7.693, 3.4], [-5.77, 3.846, 3.4], [-5.77, 7.693, 3.4], [1.923, 7.693, 3.4], [-1.923, 3.846, 3.4], [0.0, 3.846, 4.76], [0.0, 7.693, 4.76], [-3.846, 3.846, 4.76], [-3.846, 7.693, 4.76], [-3.846, 11.539, 4.76], [0.011, 5.773, 6.141], [-0.037, 9.619, 6.151], [-3.828, 5.75, 6.09], [-3.84, 9.623, 6.133], [-0.003, 1.928, 6.111], [-5.741, 5.75, 7.423], [-1.93, 1.959, 7.471], [-1.936, 5.698, 7.479], [1.949, 5.792, 7.509], [-1.963, 9.64, 7.567], [-5.768, 7.645, 8.775], [-2.026, 7.602, 8.815], [2.001, 7.764, 8.842], [-5.792, 3.944, 8.921], [-1.892, 3.816, 8.931], [-0.026, 7.618, 9.988], [0.105, 3.499, 10.221], [-3.95, 7.591, 10.25], [-3.853, 3.823, 10.281], [0.027, 0.422, 10.363], [0.335, 5.66, 11.191], [-3.797, 9.672, 11.304], [-0.39, 9.432, 11.382], [0.143, 2.131, 12.394], [-4.757, 7.036, 12.53], [-3.658, 4.409, 12.602], [-2.344, 1.483, 12.618], [-1.961, 8.13, 12.642], [2.056, 6.266, 12.656], [-6.579, 3.588, 12.677], [-1.204, 5.108, 12.703], [-4.639, 2.402, 13.967], [-3.729, 9.154, 13.969], [1.073, 4.286, 14.012], [0.113, 7.178, 14.026], [-2.803, 6.269, 14.065], [-5.618, 5.281, 14.071], [-1.784, 3.325, 14.118], [-0.799, 0.442, 14.127], [0.14, 2.378, 14.726], [-1.793, 8.18, 14.746], [-2.744, 1.408, 14.748], [-0.846, 5.278, 14.759], [-4.693, 7.212, 14.765], [2.04, 6.208, 14.772], [-6.578, 3.334, 14.787], [-3.708, 4.309, 14.795], [-0.346, 8.641, 15.691], [0.598, 5.745, 15.7], [-3.248, 7.698, 15.707], [-6.127, 6.717, 15.716], [-5.142, 3.823, 15.724], [-2.281, 4.8, 15.734], [-4.19, 10.536, 15.735], [-1.304, 1.89, 15.742], [-1.317, 6.727, 16.381], [-2.262, 9.597, 16.384], [-0.351, 3.828, 16.385], [-5.168, 8.635, 16.388], [1.565, 7.662, 16.389], [-3.234, 2.859, 16.394], [-7.07, 4.786, 16.4], [-4.2, 5.762, 16.403], [-2.273, 4.789, 18.044], [-1.311, 1.902, 18.043], [-6.12, 6.714, 18.042], [-5.156, 3.826, 18.046], [-0.35, 8.633, 18.036], [0.61, 5.75, 18.036], [-4.195, 10.557, 18.044], [-3.235, 7.676, 18.04], [-3.234, 2.864, 18.707], [1.574, 7.671, 18.705], [-7.08, 4.787, 18.708], [-2.272, 9.596, 18.705], [-1.312, 6.712, 18.704], [-0.35, 3.827, 18.706], [-5.159, 8.635, 18.706], [-4.196, 5.751, 18.708], [-1.792, 3.346, 19.714], [-0.831, 0.46, 19.713], [-5.639, 5.27, 19.715], [-4.677, 2.383, 19.713], [0.13, 7.192, 19.711], [1.091, 4.309, 19.712], [-3.715, 9.116, 19.712], [-2.754, 6.233, 19.712], [-2.753, 1.423, 20.379], [2.054, 6.232, 20.378], [-6.6, 3.346, 20.38], [-1.792, 8.155, 20.379], [-0.831, 5.271, 20.379], [0.131, 2.386, 20.38], [-4.677, 7.194, 20.38], [-3.714, 4.309, 20.38], [-1.792, 3.347, 22.033], [-0.83, 0.462, 22.032], [-5.638, 5.27, 22.033], [-4.676, 2.385, 22.032], [0.132, 7.192, 22.032], [1.093, 4.308, 22.032], [-3.714, 9.116, 22.031], [-2.753, 6.231, 22.032], [-2.752, 1.423, 22.698], [2.056, 6.229, 22.696], [-6.599, 3.346, 22.697], [-1.791, 8.153, 22.697], [-0.83, 5.268, 22.7], [0.131, 2.386, 22.699], [-4.676, 7.193, 22.698], [-3.715, 4.309, 22.699], [-1.312, 1.904, 23.706], [-4.195, 10.558, 23.701], [-5.158, 3.828, 23.704], [-0.348, 8.635, 23.703], [0.612, 5.749, 23.703], [-6.121, 6.713, 23.704], [-3.234, 7.674, 23.705], [-2.274, 4.79, 23.708], [1.576, 7.672, 24.366], [-5.157, 8.634, 24.371], [-2.268, 9.596, 24.366], [-1.31, 6.713, 24.371], [-0.352, 3.828, 24.375], [-7.081, 4.791, 24.369], [-4.197, 5.755, 24.372], [-3.234, 2.868, 24.37]]}, "structure_relaxed_in_r2scan": {"lattice_angstrom": [[3.846, 7.693, 0.0], [-7.693, 3.846, 0.0], [0.926, -4.814, 39.72]], "species": ["V", "V", "V", "V", "V", "V", "V", "V", "B", "B", "B", "B", "B", "B", "B", "B", "B", "B", "B", "B", "B", "B", "B", "B", "V", "V", "V", "V", "V", "V", "V", "V", "Si", "Si", "Si", "Si", "Si", "V", "Si", "Si", "Si", "Si", "Si", "Si", "Si", "Si", "Si", "Si", "Si", "Si", "Si", "Si", "Si", "Si", "Si", "Si", "Si", "Si", "Si", "Si", "Si", "Si", "Si", "Si", "Si", "Si", "Si", "Si", "Si", "Si", "Si", "Si", "Si", "Si", "Si", "Si", "Si", "Si", "Si", "Si", "Si", "Si", "Si", "Si", "Si", "Si", "Si", "Si", "Si", "Si", "Si", "Si", "Si", "Si", "Si", "Si", "Si", "Si", "Si", "Si", "Si", "Si", "Si", "Si", "Si", "Si", "Si", "Si", "Si", "Si", "Si", "Si", "Si", "Si", "Si", "Si", "V", "Si", "Si", "Si", "Si", "Si", "Si", "Si", "V", "V", "V", "V", "V", "V", "V", "V", "B", "B", "B", "B", "B", "B", "B", "B", "B", "B", "B", "B", "B", "B", "B", "B", "V", "V", "V", "V", "V", "V", "V", "V", "V", "V", "V", "V", "V", "V", "V", "V", "B", "B", "B", "B", "B", "B", "B", "B", "B", "B", "B", "B", "B", "B", "B", "B", "V", "V", "V", "V", "V", "V", "V", "V", "V", "V", "V", "V", "V", "V", "V", "V", "B", "B", "B", "B", "B", "B", "B", "B", "B", "B", "B", "B", "B", "B", "B", "B", "V", "V", "V", "V", "V", "V", "V", "V"], "cartesian_positions_angstrom": [[-5.106, 5.761, -13.708], [1.602, 4.812, -13.712], [-4.149, 2.879, -13.696], [-3.202, 9.622, -13.695], [0.642, 7.698, -13.694], [-0.309, 0.964, -13.698], [-1.27, 3.831, -13.701], [-2.237, 6.733, -13.692], [-4.162, 7.7, -13.038], [-6.078, 3.85, -13.025], [2.56, 6.752, -13.033], [-3.179, 4.809, -13.027], [0.661, 2.868, -13.034], [-1.277, 8.662, -13.018], [-0.328, 5.77, -13.028], [-2.234, 1.905, -13.013], [-5.59, 7.214, -12.115], [-4.615, 4.315, -12.095], [1.112, 6.266, -12.087], [-0.771, 2.383, -12.075], [-3.687, 11.072, -12.075], [0.164, 9.13, -12.044], [-1.751, 5.267, -12.076], [-2.734, 8.185, -12.034], [-3.64, 6.258, -11.327], [-1.761, 10.076, -11.354], [-4.681, 9.17, -11.342], [-2.7, 3.336, -11.373], [-0.844, 7.219, -11.33], [0.184, 4.313, -11.381], [-6.489, 5.282, -11.288], [2.088, 8.199, -11.314], [-5.531, 7.289, -10.004], [0.902, 6.275, -10.013], [-4.562, 4.309, -10.008], [-3.588, 10.994, -9.948], [-0.641, 2.571, -9.962], [-2.97, 8.23, -9.776], [-1.989, 5.913, -9.312], [-1.129, 9.692, -8.891], [-2.571, 1.904, -8.727], [-6.543, 5.409, -8.732], [2.616, 5.71, -8.61], [-1.955, 4.001, -7.657], [-1.96, 7.687, -7.54], [-5.803, 7.539, -7.51], [2.013, 7.734, -7.428], [-5.702, 3.696, -7.387], [0.002, 7.658, -6.162], [-3.772, 3.905, -6.109], [-3.86, 7.652, -6.131], [-7.643, 3.846, -6.05], [-0.063, 3.863, -6.189], [0.0, 9.616, -4.76], [-3.846, 5.77, -4.76], [-3.846, 9.616, -4.76], [0.0, 1.923, -4.76], [0.0, 5.77, -4.76], [1.923, 5.77, -3.4], [-1.923, 1.923, -3.4], [-1.923, 5.77, -3.4], [-1.923, 9.616, -3.4], [-5.77, 5.77, -3.4], [1.923, 7.693, -2.04], [-1.923, 3.846, -2.04], [-1.923, 7.693, -2.04], [-5.77, 3.846, -2.04], [-5.77, 7.693, -2.04], [-3.846, 7.693, -0.68], [-7.693, 3.846, -0.68], [0.0, 3.846, -0.68], [0.0, 7.693, -0.68], [-3.846, 3.846, -0.68], [-3.846, 9.616, 0.68], [0.0, 1.923, 0.68], [0.0, 5.77, 0.68], [0.0, 9.616, 0.68], [-3.846, 5.77, 0.68], [-1.923, 5.77, 2.04], [-1.923, 9.616, 2.04], [-5.77, 5.77, 2.04], [1.923, 5.77, 2.04], [-1.923, 1.923, 2.04], [-1.923, 7.693, 3.4], [-5.77, 3.846, 3.4], [-5.77, 7.693, 3.4], [1.923, 7.693, 3.4], [-1.923, 3.846, 3.4], [0.0, 3.846, 4.76], [0.0, 7.693, 4.76], [-3.846, 3.846, 4.76], [-3.846, 7.693, 4.76], [-3.846, 11.539, 4.76], [0.02, 5.77, 6.128], [-0.029, 9.618, 6.15], [-3.83, 5.746, 6.09], [-3.839, 9.619, 6.133], [-0.004, 1.926, 6.104], [-5.753, 5.73, 7.417], [-1.922, 1.949, 7.471], [-1.921, 5.692, 7.455], [1.946, 5.768, 7.507], [-1.956, 9.632, 7.559], [-5.768, 7.617, 8.772], [-2.018, 7.588, 8.79], [2.018, 7.741, 8.83], [-5.806, 3.922, 8.924], [-1.871, 3.82, 8.915], [-0.017, 7.63, 9.97], [0.105, 3.491, 10.218], [-3.937, 7.513, 10.232], [-3.84, 3.846, 10.255], [0.015, 0.327, 10.378], [0.352, 5.664, 11.157], [-3.768, 9.572, 11.345], [-0.389, 9.461, 11.366], [0.122, 2.075, 12.388], [-4.772, 7.081, 12.558], [-3.651, 4.408, 12.606], [-2.355, 1.494, 12.619], [-1.944, 8.143, 12.652], [2.08, 6.313, 12.666], [-6.562, 3.585, 12.674], [-1.179, 5.144, 12.702], [-4.633, 2.414, 13.962], [-3.732, 9.189, 13.959], [1.066, 4.327, 14.038], [0.105, 7.184, 14.036], [-2.805, 6.279, 14.074], [-5.619, 5.312, 14.066], [-1.772, 3.344, 14.116], [-0.786, 0.476, 14.125], [0.147, 2.402, 14.746], [-1.804, 8.197, 14.758], [-2.744, 1.424, 14.756], [-0.847, 5.295, 14.774], [-4.702, 7.228, 14.767], [2.047, 6.236, 14.777], [-6.574, 3.366, 14.804], [-3.702, 4.33, 14.802], [-0.345, 8.654, 15.691], [0.596, 5.774, 15.71], [-3.25, 7.723, 15.712], [-6.125, 6.737, 15.725], [-5.139, 3.84, 15.733], [-2.278, 4.823, 15.747], [-4.182, 10.555, 15.74], [-1.299, 1.908, 15.75], [-1.32, 6.749, 16.396], [-2.257, 9.617, 16.391], [-0.35, 3.846, 16.401], [-5.17, 8.657, 16.388], [1.57, 7.676, 16.398], [-3.233, 2.877, 16.396], [-7.067, 4.804, 16.42], [-4.201, 5.782, 16.414], [-2.272, 4.806, 18.051], [-1.31, 1.918, 18.05], [-6.12, 6.729, 18.049], [-5.153, 3.842, 18.05], [-0.35, 8.652, 18.04], [0.61, 5.766, 18.041], [-4.191, 10.575, 18.049], [-3.234, 7.691, 18.043], [-3.231, 2.88, 18.718], [1.576, 7.688, 18.717], [-7.08, 4.804, 18.723], [-2.27, 9.612, 18.714], [-1.312, 6.729, 18.713], [-0.35, 3.842, 18.718], [-5.159, 8.651, 18.716], [-4.196, 5.769, 18.72], [-1.791, 3.36, 19.718], [-0.83, 0.476, 19.719], [-5.637, 5.286, 19.719], [-4.674, 2.398, 19.715], [0.132, 7.208, 19.713], [1.093, 4.325, 19.717], [-3.714, 9.131, 19.715], [-2.753, 6.25, 19.716], [-2.754, 1.436, 20.39], [2.055, 6.246, 20.388], [-6.596, 3.36, 20.389], [-1.791, 8.169, 20.391], [-0.83, 5.285, 20.389], [0.132, 2.401, 20.392], [-4.676, 7.21, 20.391], [-3.713, 4.323, 20.391], [-1.791, 3.359, 22.031], [-0.83, 0.475, 22.032], [-5.64, 5.284, 22.029], [-4.676, 2.397, 22.027], [0.133, 7.205, 22.028], [1.093, 4.32, 22.032], [-3.713, 9.128, 22.027], [-2.752, 6.246, 22.028], [-2.751, 1.436, 22.701], [2.057, 6.241, 22.703], [-6.599, 3.359, 22.7], [-1.79, 8.166, 22.7], [-0.829, 5.283, 22.705], [0.131, 2.398, 22.703], [-4.677, 7.208, 22.702], [-3.715, 4.324, 22.704], [-1.311, 1.917, 23.705], [-4.193, 10.568, 23.701], [-5.157, 3.84, 23.699], [-0.346, 8.648, 23.698], [0.614, 5.763, 23.703], [-6.121, 6.725, 23.705], [-3.233, 7.686, 23.7], [-2.273, 4.804, 23.705], [1.578, 7.686, 24.368], [-5.154, 8.644, 24.375], [-2.269, 9.608, 24.368], [-1.309, 6.727, 24.373], [-0.353, 3.84, 24.377], [-7.081, 4.801, 24.373], [-4.198, 5.768, 24.371], [-3.234, 2.88, 24.368]]}}, {"contact_face": "(001)", "contact_strains_percent": [1.5, -3.9], "area_angstrom2": 59.2, "formula": "B45Si66V45", "electron_barrier_eV": 0.56, "hole_barrier_eV": 0.56, "interface_energy_J_per_m2": 1.96, "k_mesh": [4, 4, 1], "largest_force_eV_per_angstrom": 0.069, "relaxation_settled": true, "thickest_mixed_layer_angstrom": 0.0, "contact_atoms": 90, "contact_atoms_over_3.6_angstrom_from_the_semiconductors": 50, "structure_from_the_learned_potential": {"lattice_angstrom": [[-7.693, 0.0, 0.0], [-3.846, -7.693, 0.0], [3.838, 0.386, 34.764]], "species": ["B", "B", "V", "V", "V", "V", "V", "B", "B", "B", "V", "V", "V", "B", "B", "V", "V", "B", "B", "B", "B", "B", "B", "B", "B", "V", "V", "V", "V", "V", "Si", "Si", "Si", "Si", "Si", "Si", "Si", "Si", "Si", "Si", "Si", "Si", "Si", "Si", "Si", "Si", "Si", "Si", "Si", "Si", "Si", "Si", "Si", "Si", "Si", "Si", "Si", "Si", "Si", "Si", "Si", "Si", "Si", "Si", "Si", "Si", "Si", "Si", "Si", "Si", "Si", "Si", "Si", "Si", "Si", "Si", "Si", "Si", "Si", "Si", "Si", "Si", "Si", "Si", "Si", "Si", "Si", "Si", "Si", "Si", "Si", "Si", "Si", "Si", "Si", "Si", "V", "V", "V", "V", "V", "B", "B", "B", "B", "B", "B", "B", "B", "V", "V", "B", "B", "V", "V", "V", "V", "V", "B", "V", "V", "V", "B", "B", "B", "B", "B", "B", "B", "B", "B", "V", "V", "V", "V", "V", "V", "V", "V", "V", "V", "B", "B", "B", "B", "B", "B", "B", "B", "B", "B", "V", "V", "V", "V", "V"], "cartesian_positions_angstrom": [[-3.259, -2.314, -14.43], [-3.26, -5.395, -14.429], [-9.338, -3.854, -14.419], [-5.494, -5.394, -14.407], [-5.494, -2.314, -14.407], [-1.645, -0.776, -14.408], [-9.338, -6.931, -14.408], [-7.107, -6.931, -14.41], [-7.108, -0.779, -14.409], [-7.111, -3.855, -14.403], [-3.907, -3.854, -12.973], [-3.896, -0.778, -12.949], [-3.896, -6.931, -12.948], [-2.262, -2.322, -12.932], [-9.955, -5.385, -12.932], [-7.742, -2.315, -12.917], [-7.742, -5.394, -12.917], [-6.106, -6.941, -12.908], [-6.106, -0.767, -12.908], [-6.112, -3.854, -12.909], [-3.273, -2.347, -11.539], [-3.273, -5.361, -11.539], [-7.096, -6.977, -11.469], [-7.096, -0.731, -11.469], [-7.096, -3.854, -11.448], [-5.497, -5.41, -11.394], [-5.497, -2.299, -11.395], [-9.357, -3.854, -11.42], [-1.65, -0.821, -11.382], [-9.342, -6.888, -11.385], [-3.903, -3.854, -10.3], [-3.874, -0.854, -10.248], [-3.872, -6.857, -10.246], [-7.673, -5.429, -10.234], [-7.674, -2.278, -10.234], [-9.684, -5.96, -8.905], [-1.99, -1.727, -8.903], [-5.741, -5.684, -8.827], [-5.742, -2.009, -8.826], [-1.981, -3.844, -7.67], [-5.74, -0.082, -7.442], [-5.74, -7.608, -7.441], [-5.76, -3.847, -7.409], [-7.668, 0.008, -6.098], [-3.822, -0.007, -6.098], [-7.757, -3.846, -6.17], [-3.814, -3.847, -6.128], [-3.846, -5.77, -4.76], [-7.693, -5.77, -4.76], [-7.693, -1.923, -4.76], [-3.846, -1.923, -4.76], [-5.77, -1.923, -3.4], [-1.923, -1.923, -3.4], [-5.77, -5.77, -3.4], [-9.616, -5.77, -3.4], [-5.77, 0.0, -2.04], [-1.923, 0.0, -2.04], [-5.77, -3.846, -2.04], [-9.616, -3.846, -2.04], [-3.846, -3.846, -0.68], [-7.693, -3.846, -0.68], [0.0, 0.0, -0.68], [-3.846, 0.0, -0.68], [-3.846, -1.923, 0.68], [-7.693, -1.923, 0.68], [-3.846, -5.77, 0.68], [-7.693, -5.77, 0.68], [-9.616, -5.77, 2.04], [-5.77, -5.77, 2.04], [-5.77, -1.923, 2.04], [-1.923, -1.923, 2.04], [-9.616, -3.846, 3.4], [-5.77, -3.846, 3.4], [-5.77, 0.0, 3.4], [-1.923, 0.0, 3.4], [-3.846, 0.0, 4.76], [0.0, 0.0, 4.76], [-3.846, -3.846, 4.76], [-7.693, -3.846, 4.76], [-7.672, -5.778, 6.098], [-3.824, -5.763, 6.099], [-3.822, -1.924, 6.126], [-7.76, -1.924, 6.169], [-5.767, -1.929, 7.408], [-5.743, -5.692, 7.44], [-9.589, -5.856, 7.443], [-1.988, -1.927, 7.663], [-5.751, -3.768, 8.824], [-5.751, -0.092, 8.825], [-5.846, -7.506, 8.9], [-2.0, -4.041, 8.902], [-7.682, -3.51, 10.229], [-7.683, -0.359, 10.23], [-3.882, -4.936, 10.244], [-7.727, -6.626, 10.244], [-3.91, -1.933, 10.297], [-9.352, -4.968, 11.384], [-5.504, -6.593, 11.384], [-1.674, -1.934, 11.422], [-5.506, -0.379, 11.393], [-5.505, -3.488, 11.393], [-7.105, -1.934, 11.447], [-3.259, -6.503, 11.469], [-7.105, -5.057, 11.469], [-3.282, -3.44, 11.539], [-3.282, -0.426, 11.541], [-6.12, -1.932, 12.907], [-9.961, -6.538, 12.907], [-6.114, -5.019, 12.906], [-7.752, -3.472, 12.914], [-7.752, -0.393, 12.915], [-2.27, -3.464, 12.931], [-2.271, -0.401, 12.932], [-3.905, -5.01, 12.947], [-7.751, -6.549, 12.947], [-3.915, -1.933, 12.974], [-9.346, -5.009, 14.408], [-5.5, -6.547, 14.407], [-7.119, -1.932, 14.403], [-5.502, -0.391, 14.406], [-5.502, -3.471, 14.406], [-1.654, -1.932, 14.419], [-3.27, -6.55, 14.409], [-7.116, -5.008, 14.408], [-3.268, -3.473, 14.43], [-3.269, -0.392, 14.43], [-9.972, -6.547, 15.894], [-6.125, -5.009, 15.892], [-2.278, -3.471, 15.904], [-6.125, -1.931, 15.889], [-2.278, -0.392, 15.903], [-7.745, -6.546, 15.898], [-3.898, -5.01, 15.899], [-7.745, -3.469, 15.891], [-3.898, -1.932, 15.906], [-7.745, -0.393, 15.891], [-5.498, -6.546, 17.381], [-9.345, -5.008, 17.383], [-5.499, -3.469, 17.377], [-1.652, -1.93, 17.386], [-5.499, -0.391, 17.379], [-3.273, -6.547, 17.382], [-7.119, -5.008, 17.378], [-3.273, -3.471, 17.389], [-7.119, -1.93, 17.376], [-3.272, -0.393, 17.387], [-9.971, -6.546, 18.869], [-6.124, -5.008, 18.86], [-2.278, -3.47, 18.873], [-6.124, -1.929, 18.859], [-2.278, -0.391, 18.871], [-7.745, -6.547, 18.866], [-3.898, -5.007, 18.872], [-7.745, -3.469, 18.859], [-3.898, -1.931, 18.873], [-7.744, -0.39, 18.865]]}, "structure_relaxed_in_r2scan": {"lattice_angstrom": [[-7.693, 0.0, 0.0], [-3.846, -7.693, 0.0], [3.817, 0.381, 34.769]], "species": ["B", "B", "V", "V", "V", "V", "V", "B", "B", "B", "V", "V", "V", "B", "B", "V", "V", "B", "B", "B", "B", "B", "B", "B", "B", "V", "V", "V", "V", "V", "Si", "Si", "Si", "Si", "Si", "Si", "Si", "Si", "Si", "Si", "Si", "Si", "Si", "Si", "Si", "Si", "Si", "Si", "Si", "Si", "Si", "Si", "Si", "Si", "Si", "Si", "Si", "Si", "Si", "Si", "Si", "Si", "Si", "Si", "Si", "Si", "Si", "Si", "Si", "Si", "Si", "Si", "Si", "Si", "Si", "Si", "Si", "Si", "Si", "Si", "Si", "Si", "Si", "Si", "Si", "Si", "Si", "Si", "Si", "Si", "Si", "Si", "Si", "Si", "Si", "Si", "V", "V", "V", "V", "V", "B", "B", "B", "B", "B", "B", "B", "B", "V", "V", "B", "B", "V", "V", "V", "V", "V", "B", "V", "V", "V", "B", "B", "B", "B", "B", "B", "B", "B", "B", "V", "V", "V", "V", "V", "V", "V", "V", "V", "V", "B", "B", "B", "B", "B", "B", "B", "B", "B", "B", "V", "V", "V", "V", "V"], "cartesian_positions_angstrom": [[-3.209, -2.308, -14.446], [-3.209, -5.396, -14.446], [-9.282, -3.849, -14.438], [-5.44, -5.395, -14.409], [-5.439, -2.309, -14.409], [-1.594, -0.77, -14.41], [-9.284, -6.93, -14.406], [-7.059, -6.93, -14.42], [-7.059, -0.774, -14.42], [-7.058, -3.853, -14.418], [-3.869, -3.851, -13.009], [-3.859, -0.777, -12.956], [-3.86, -6.929, -12.959], [-2.222, -2.318, -12.954], [-9.913, -5.38, -12.955], [-7.701, -2.319, -12.929], [-7.7, -5.39, -12.928], [-6.065, -6.939, -12.915], [-6.066, -0.759, -12.914], [-6.065, -3.849, -12.924], [-3.231, -2.342, -11.543], [-3.233, -5.36, -11.545], [-7.058, -6.967, -11.464], [-7.058, -0.732, -11.464], [-7.05, -3.85, -11.462], [-5.456, -5.393, -11.416], [-5.458, -2.307, -11.419], [-9.313, -3.849, -11.512], [-1.606, -0.815, -11.412], [-9.299, -6.885, -11.408], [-3.849, -3.849, -10.334], [-3.863, -0.822, -10.239], [-3.864, -6.876, -10.241], [-7.676, -5.381, -10.225], [-7.675, -2.317, -10.226], [-9.698, -6.004, -8.92], [-2.005, -1.688, -8.923], [-5.745, -5.683, -8.845], [-5.741, -2.015, -8.846], [-2.001, -3.847, -7.709], [-5.781, -0.096, -7.441], [-5.782, -7.6, -7.44], [-5.779, -3.849, -7.416], [-7.698, 0.002, -6.094], [-3.852, -0.003, -6.093], [-7.779, -3.847, -6.166], [-3.813, -3.847, -6.139], [-3.846, -5.77, -4.76], [-7.693, -5.77, -4.76], [-7.693, -1.923, -4.76], [-3.846, -1.923, -4.76], [-5.77, -1.923, -3.4], [-1.923, -1.923, -3.4], [-5.77, -5.77, -3.4], [-9.616, -5.77, -3.4], [-5.77, 0.0, -2.04], [-1.923, 0.0, -2.04], [-5.77, -3.846, -2.04], [-9.616, -3.846, -2.04], [-3.846, -3.846, -0.68], [-7.693, -3.846, -0.68], [0.0, 0.0, -0.68], [-3.846, 0.0, -0.68], [-3.846, -1.923, 0.68], [-7.693, -1.923, 0.68], [-3.846, -5.77, 0.68], [-7.693, -5.77, 0.68], [-9.616, -5.77, 2.04], [-5.77, -5.77, 2.04], [-5.77, -1.923, 2.04], [-1.923, -1.923, 2.04], [-9.616, -3.846, 3.4], [-5.77, -3.846, 3.4], [-5.77, 0.0, 3.4], [-1.923, 0.0, 3.4], [-3.846, 0.0, 4.76], [0.0, 0.0, 4.76], [-3.846, -3.846, 4.76], [-7.693, -3.846, 4.76], [-7.705, -5.773, 6.093], [-3.859, -5.767, 6.095], [-3.819, -1.924, 6.138], [-7.785, -1.923, 6.166], [-5.786, -1.926, 7.417], [-5.791, -5.677, 7.44], [-9.636, -5.865, 7.442], [-2.008, -1.924, 7.707], [-5.759, -3.761, 8.846], [-5.757, -0.092, 8.848], [-5.87, -7.46, 8.923], [-2.024, -4.08, 8.921], [-7.697, -3.462, 10.225], [-7.696, -0.396, 10.226], [-3.886, -4.955, 10.241], [-7.73, -6.595, 10.238], [-3.871, -1.929, 10.332], [-9.322, -4.965, 11.409], [-5.474, -6.588, 11.411], [-1.644, -1.929, 11.512], [-5.481, -0.386, 11.419], [-5.479, -3.472, 11.416], [-7.073, -1.929, 11.462], [-3.235, -6.505, 11.464], [-7.08, -5.047, 11.463], [-3.256, -3.44, 11.545], [-3.254, -0.421, 11.543], [-6.09, -1.929, 12.924], [-9.936, -6.532, 12.915], [-6.089, -5.018, 12.914], [-7.725, -3.471, 12.926], [-7.726, -0.399, 12.929], [-2.245, -3.46, 12.955], [-2.246, -0.398, 12.954], [-3.884, -5.008, 12.958], [-7.73, -6.549, 12.955], [-3.894, -1.93, 13.008], [-9.311, -5.01, 14.406], [-5.466, -6.543, 14.408], [-7.083, -1.933, 14.418], [-5.465, -0.388, 14.41], [-5.466, -3.474, 14.408], [-1.615, -1.93, 14.437], [-3.239, -6.547, 14.421], [-7.085, -5.01, 14.419], [-3.235, -3.476, 14.445], [-3.235, -0.388, 14.444], [-9.947, -6.545, 15.901], [-6.101, -5.01, 15.899], [-2.253, -3.47, 15.915], [-6.099, -1.931, 15.899], [-2.253, -0.391, 15.914], [-7.722, -6.547, 15.901], [-3.876, -5.009, 15.904], [-7.722, -3.47, 15.895], [-3.876, -1.931, 15.91], [-7.722, -0.394, 15.896], [-5.465, -6.547, 17.384], [-9.312, -5.011, 17.387], [-5.465, -3.472, 17.375], [-1.618, -1.933, 17.393], [-5.465, -0.393, 17.382], [-3.242, -6.549, 17.384], [-7.088, -5.011, 17.378], [-3.242, -3.472, 17.391], [-7.088, -1.932, 17.377], [-3.241, -0.394, 17.39], [-9.95, -6.548, 18.866], [-6.1, -5.01, 18.854], [-2.254, -3.47, 18.87], [-6.101, -1.929, 18.854], [-2.255, -0.39, 18.87], [-7.725, -6.549, 18.864], [-3.876, -5.009, 18.872], [-7.725, -3.469, 18.858], [-3.877, -1.933, 18.873], [-7.724, -0.392, 18.865]]}}, {"contact_face": "(110)", "contact_strains_percent": [0.5, -3.1], "area_angstrom2": 74.0, "formula": "B48Si79V63", "electron_barrier_eV": 0.38, "hole_barrier_eV": 0.74, "interface_energy_J_per_m2": 2.18, "depth_of_the_deepest_atom_whose_bonding_differs_from_the_bulks_angstrom": 4.2, "k_mesh": [4, 4, 1], "largest_force_eV_per_angstrom": 0.056, "relaxation_settled": true, "thickest_mixed_layer_angstrom": 0.8, "contact_atoms": 111, "contact_atoms_over_3.6_angstrom_from_the_semiconductors": 70, "structure_from_the_learned_potential": {"lattice_angstrom": [[3.846, 7.693, 0.0], [-7.693, 3.846, 0.0], [1.928, 0.297, 34.431]], "species": ["V", "V", "V", "V", "V", "V", "B", "B", "B", "B", "B", "B", "B", "B", "B", "B", "B", "B", "V", "V", "V", "V", "V", "V", "V", "V", "V", "V", "V", "V", "Si", "Si", "Si", "Si", "Si", "Si", "V", "Si", "Si", "Si", "Si", "V", "Si", "Si", "Si", "Si", "Si", "Si", "Si", "Si", "Si", "Si", "Si", "Si", "Si", "Si", "Si", "Si", "Si", "Si", "Si", "Si", "Si", "Si", "Si", "Si", "Si", "Si", "Si", "Si", "Si", "Si", "Si", "Si", "Si", "Si", "Si", "Si", "Si", "Si", "Si", "Si", "Si", "Si", "Si", "Si", "Si", "Si", "Si", "Si", "Si", "Si", "Si", "Si", "Si", "Si", "Si", "Si", "Si", "Si", "Si", "Si", "Si", "Si", "Si", "V", "Si", "Si", "Si", "Si", "Si", "Si", "V", "V", "V", "V", "V", "V", "V", "V", "V", "V", "V", "V", "B", "B", "B", "B", "B", "B", "B", "B", "B", "B", "B", "B", "V", "V", "V", "V", "V", "V", "V", "V", "V", "V", "V", "V", "B", "B", "B", "B", "B", "B", "B", "B", "B", "B", "B", "B", "V", "V", "V", "V", "V", "V", "V", "V", "V", "V", "V", "V", "B", "B", "B", "B", "B", "B", "B", "B", "B", "B", "B", "B", "V", "V", "V", "V", "V", "V"], "cartesian_positions_angstrom": [[-2.351, 8.216, -13.899], [0.219, 6.922, -13.907], [-4.909, 9.492, -13.886], [-1.709, 3.088, -13.917], [-4.275, 4.371, -13.887], [-6.832, 5.643, -13.894], [1.174, 8.822, -13.125], [-1.394, 10.135, -13.082], [-3.319, 6.276, -13.059], [-5.88, 7.552, -13.075], [-3.948, 11.401, -13.042], [-0.759, 5.0, -13.088], [-0.534, 8.633, -12.756], [-3.102, 9.908, -12.688], [2.039, 7.339, -12.711], [-5.026, 6.055, -12.695], [0.1, 3.509, -12.732], [-2.463, 4.794, -12.709], [-4.081, 7.947, -11.876], [0.448, 10.509, -11.98], [2.955, 9.273, -11.982], [-1.505, 6.678, -11.869], [-2.151, 11.784, -11.752], [1.03, 5.369, -11.896], [0.702, 7.911, -11.159], [-1.825, 9.177, -11.126], [-6.363, 6.61, -11.116], [-1.241, 4.064, -11.123], [-3.789, 5.348, -11.049], [-4.433, 10.468, -11.004], [-5.403, 8.479, -9.776], [-2.781, 7.271, -9.784], [-0.329, 5.968, -9.731], [-0.529, 10.936, -9.812], [1.652, 9.945, -9.648], [-3.754, 12.589, -9.793], [-0.554, 8.365, -9.094], [1.938, 7.499, -9.181], [-2.744, 10.168, -9.159], [-5.351, 5.505, -9.112], [-1.866, 4.537, -7.578], [0.009, 3.606, -9.014], [-1.904, 11.566, -7.442], [-2.002, 6.988, -7.481], [1.925, 6.949, -7.007], [-0.091, 7.687, -6.131], [-3.735, 3.847, -6.183], [-3.84, 7.679, -6.149], [-7.637, 3.857, -6.046], [-0.011, 3.867, -6.201], [-5.725, 8.418, -7.379], [0.0, 9.616, -4.76], [-3.846, 5.77, -4.76], [-3.846, 9.616, -4.76], [0.0, 1.923, -4.76], [0.0, 5.77, -4.76], [1.923, 5.77, -3.4], [-1.923, 1.923, -3.4], [-1.923, 5.77, -3.4], [-1.923, 9.616, -3.4], [-5.77, 5.77, -3.4], [1.923, 7.693, -2.04], [-1.923, 3.846, -2.04], [-1.923, 7.693, -2.04], [-5.77, 3.846, -2.04], [-5.77, 7.693, -2.04], [-3.846, 7.693, -0.68], [-7.693, 3.846, -0.68], [0.0, 3.846, -0.68], [0.0, 7.693, -0.68], [-3.846, 3.846, -0.68], [-3.846, 9.616, 0.68], [0.0, 1.923, 0.68], [0.0, 5.77, 0.68], [0.0, 9.616, 0.68], [-3.846, 5.77, 0.68], [-1.923, 5.77, 2.04], [-1.923, 9.616, 2.04], [-5.77, 5.77, 2.04], [1.923, 5.77, 2.04], [-1.923, 1.923, 2.04], [-1.923, 7.693, 3.4], [-5.77, 3.846, 3.4], [-5.77, 7.693, 3.4], [1.923, 7.693, 3.4], [-1.923, 3.846, 3.4], [0.0, 3.846, 4.76], [0.0, 7.693, 4.76], [-3.846, 3.846, 4.76], [-3.846, 7.693, 4.76], [-3.846, 11.539, 4.76], [-0.054, 5.73, 6.084], [-0.017, 9.612, 6.109], [-3.867, 5.811, 6.132], [-3.755, 9.591, 6.153], [-0.067, 1.958, 6.186], [1.928, 5.173, 7.19], [-5.807, 6.532, 7.334], [-1.948, 5.726, 7.524], [-2.065, 2.022, 7.57], [-1.805, 9.413, 7.576], [-1.456, 7.494, 8.973], [-2.376, 3.921, 8.992], [-5.518, 5.024, 9.179], [1.898, 6.283, 9.199], [-0.077, 2.379, 9.236], [-1.419, 10.253, 9.771], [1.47, 8.831, 9.784], [-0.32, 4.882, 9.85], [-3.76, 11.399, 9.848], [-3.476, 6.571, 9.898], [-5.708, 7.59, 9.908], [0.341, 6.937, 10.989], [-4.043, 4.377, 11.018], [-4.721, 9.454, 11.213], [-2.172, 8.226, 11.22], [-1.519, 3.093, 11.21], [-6.624, 5.652, 11.28], [0.049, 9.464, 11.894], [-1.886, 5.623, 11.93], [2.639, 8.184, 11.999], [-2.532, 10.716, 11.978], [0.678, 4.263, 12.039], [-4.454, 6.905, 12.09], [1.619, 6.22, 12.742], [-0.911, 7.501, 12.76], [-2.853, 3.656, 12.763], [-5.395, 4.909, 12.792], [-3.493, 8.78, 12.827], [-0.291, 2.35, 12.84], [-0.074, 6.01, 13.103], [-4.548, 3.434, 13.11], [-2.618, 7.292, 13.159], [-2.007, 2.155, 13.157], [-5.21, 8.59, 13.186], [-7.114, 4.707, 13.196], [0.883, 7.913, 13.951], [-3.595, 5.344, 13.969], [-1.045, 4.069, 13.973], [-4.254, 10.478, 13.979], [-1.672, 9.193, 13.975], [-6.167, 6.625, 14.004], [-5.867, 3.996, 14.826], [-3.95, 7.854, 14.838], [-0.755, 1.439, 14.837], [1.166, 5.299, 14.823], [-3.318, 2.721, 14.807], [-1.384, 6.568, 14.809], [-3.003, 9.751, 15.65], [-4.924, 5.898, 15.654], [2.12, 7.187, 15.645], [0.198, 3.34, 15.655], [-0.437, 8.47, 15.642], [-2.364, 4.622, 15.646], [-2.14, 8.265, 16.007], [-4.065, 4.416, 16.007], [-4.711, 9.549, 16.012], [-6.632, 5.696, 16.017], [0.418, 6.987, 16.002], [-1.507, 3.137, 16.008], [-3.116, 6.316, 16.833], [-1.194, 10.162, 16.832], [-5.683, 7.598, 16.832], [-3.76, 11.442, 16.834], [-0.557, 5.037, 16.83], [1.366, 8.881, 16.831], [-5.389, 4.973, 17.679], [-3.467, 8.821, 17.676], [-0.264, 2.412, 17.676], [1.658, 6.259, 17.673], [-2.83, 3.694, 17.675], [-0.905, 7.54, 17.674], [-2.517, 10.715, 18.502], [-4.441, 6.872, 18.502], [2.609, 8.152, 18.495], [0.686, 4.314, 18.492], [0.041, 9.439, 18.5], [-1.88, 5.593, 18.501], [-1.66, 9.234, 18.864], [-3.583, 5.387, 18.863], [-4.222, 10.513, 18.859], [-6.145, 6.67, 18.855], [0.903, 7.952, 18.856], [-1.021, 4.112, 18.855], [-2.631, 7.289, 19.694], [-4.558, 3.445, 19.701], [-5.196, 8.569, 19.683], [-7.114, 4.711, 19.676], [-0.075, 6.009, 19.686], [-1.996, 2.161, 19.665]]}, "structure_relaxed_in_r2scan": {"lattice_angstrom": [[3.846, 7.693, 0.0], [-7.693, 3.846, 0.0], [1.913, 0.274, 34.452]], "species": ["V", "V", "V", "V", "V", "V", "B", "B", "B", "B", "B", "B", "B", "B", "B", "B", "B", "B", "V", "V", "V", "V", "V", "V", "V", "V", "V", "V", "V", "V", "Si", "Si", "Si", "Si", "Si", "Si", "V", "Si", "Si", "Si", "Si", "V", "Si", "Si", "Si", "Si", "Si", "Si", "Si", "Si", "Si", "Si", "Si", "Si", "Si", "Si", "Si", "Si", "Si", "Si", "Si", "Si", "Si", "Si", "Si", "Si", "Si", "Si", "Si", "Si", "Si", "Si", "Si", "Si", "Si", "Si", "Si", "Si", "Si", "Si", "Si", "Si", "Si", "Si", "Si", "Si", "Si", "Si", "Si", "Si", "Si", "Si", "Si", "Si", "Si", "Si", "Si", "Si", "Si", "Si", "Si", "Si", "Si", "Si", "Si", "V", "Si", "Si", "Si", "Si", "Si", "Si", "V", "V", "V", "V", "V", "V", "V", "V", "V", "V", "V", "V", "B", "B", "B", "B", "B", "B", "B", "B", "B", "B", "B", "B", "V", "V", "V", "V", "V", "V", "V", "V", "V", "V", "V", "V", "B", "B", "B", "B", "B", "B", "B", "B", "B", "B", "B", "B", "V", "V", "V", "V", "V", "V", "V", "V", "V", "V", "V", "V", "B", "B", "B", "B", "B", "B", "B", "B", "B", "B", "B", "B", "V", "V", "V", "V", "V", "V"], "cartesian_positions_angstrom": [[-2.338, 8.252, -13.915], [0.23, 6.955, -13.922], [-4.896, 9.526, -13.898], [-1.695, 3.126, -13.94], [-4.261, 4.406, -13.908], [-6.821, 5.679, -13.912], [1.185, 8.851, -13.134], [-1.381, 10.165, -13.095], [-3.311, 6.315, -13.084], [-5.872, 7.585, -13.086], [-3.935, 11.438, -13.056], [-0.738, 5.038, -13.099], [-0.519, 8.674, -12.766], [-3.086, 9.946, -12.697], [2.057, 7.376, -12.724], [-5.011, 6.096, -12.718], [0.116, 3.551, -12.758], [-2.452, 4.843, -12.735], [-4.079, 7.992, -11.906], [0.47, 10.567, -12.026], [2.977, 9.336, -11.97], [-1.497, 6.715, -11.894], [-2.137, 11.834, -11.773], [1.047, 5.402, -11.862], [0.703, 7.946, -11.163], [-1.809, 9.204, -11.11], [-6.369, 6.622, -11.133], [-1.234, 4.059, -11.16], [-3.774, 5.399, -11.07], [-4.416, 10.49, -11.029], [-5.331, 8.421, -9.733], [-2.812, 7.287, -9.805], [-0.435, 5.941, -9.761], [-0.49, 10.983, -9.87], [1.646, 9.877, -9.714], [-3.807, 12.542, -9.806], [-0.557, 8.403, -9.182], [1.755, 7.051, -9.268], [-2.719, 10.319, -9.187], [-5.367, 5.458, -9.163], [-1.87, 4.488, -7.559], [-0.051, 3.476, -9.108], [-1.924, 11.637, -7.403], [-1.992, 6.945, -7.499], [1.912, 6.942, -7.023], [-0.107, 7.674, -6.129], [-3.749, 3.841, -6.18], [-3.805, 7.673, -6.127], [-7.666, 3.868, -6.054], [-0.012, 3.869, -6.188], [-5.697, 8.394, -7.329], [0.0, 9.616, -4.76], [-3.846, 5.77, -4.76], [-3.846, 9.616, -4.76], [0.0, 1.923, -4.76], [0.0, 5.77, -4.76], [1.923, 5.77, -3.4], [-1.923, 1.923, -3.4], [-1.923, 5.77, -3.4], [-1.923, 9.616, -3.4], [-5.77, 5.77, -3.4], [1.923, 7.693, -2.04], [-1.923, 3.846, -2.04], [-1.923, 7.693, -2.04], [-5.77, 3.846, -2.04], [-5.77, 7.693, -2.04], [-3.846, 7.693, -0.68], [-7.693, 3.846, -0.68], [0.0, 3.846, -0.68], [0.0, 7.693, -0.68], [-3.846, 3.846, -0.68], [-3.846, 9.616, 0.68], [0.0, 1.923, 0.68], [0.0, 5.77, 0.68], [0.0, 9.616, 0.68], [-3.846, 5.77, 0.68], [-1.923, 5.77, 2.04], [-1.923, 9.616, 2.04], [-5.77, 5.77, 2.04], [1.923, 5.77, 2.04], [-1.923, 1.923, 2.04], [-1.923, 7.693, 3.4], [-5.77, 3.846, 3.4], [-5.77, 7.693, 3.4], [1.923, 7.693, 3.4], [-1.923, 3.846, 3.4], [0.0, 3.846, 4.76], [0.0, 7.693, 4.76], [-3.846, 3.846, 4.76], [-3.846, 7.693, 4.76], [-3.846, 11.539, 4.76], [-0.054, 5.737, 6.072], [-0.031, 9.608, 6.106], [-3.838, 5.806, 6.117], [-3.753, 9.596, 6.151], [-0.046, 1.967, 6.19], [1.922, 5.136, 7.147], [-5.745, 6.508, 7.357], [-1.932, 5.727, 7.532], [-2.053, 2.06, 7.53], [-1.815, 9.463, 7.594], [-1.458, 7.514, 8.971], [-2.403, 3.936, 8.995], [-5.553, 4.93, 9.158], [1.808, 6.163, 9.19], [-0.202, 2.172, 9.224], [-1.318, 10.18, 9.812], [1.406, 8.786, 9.782], [-0.334, 4.849, 9.833], [-3.805, 11.294, 9.866], [-3.458, 6.518, 9.901], [-5.731, 7.531, 9.893], [0.335, 6.917, 10.99], [-4.06, 4.375, 11.001], [-4.776, 9.446, 11.206], [-2.188, 8.21, 11.2], [-1.525, 3.089, 11.191], [-6.654, 5.617, 11.259], [0.05, 9.447, 11.912], [-1.889, 5.622, 11.944], [2.618, 8.188, 11.949], [-2.533, 10.698, 11.978], [0.666, 4.27, 12.063], [-4.49, 6.904, 12.088], [1.605, 6.219, 12.757], [-0.925, 7.497, 12.755], [-2.867, 3.647, 12.751], [-5.407, 4.899, 12.784], [-3.512, 8.771, 12.811], [-0.303, 2.341, 12.825], [-0.085, 6.016, 13.114], [-4.554, 3.429, 13.112], [-2.637, 7.291, 13.152], [-2.014, 2.154, 13.147], [-5.22, 8.592, 13.192], [-7.13, 4.696, 13.185], [0.868, 7.916, 13.943], [-3.604, 5.342, 13.958], [-1.054, 4.061, 13.972], [-4.261, 10.477, 13.968], [-1.687, 9.188, 13.963], [-6.178, 6.616, 13.998], [-5.876, 3.994, 14.822], [-3.963, 7.853, 14.834], [-0.764, 1.436, 14.833], [1.154, 5.297, 14.82], [-3.325, 2.723, 14.809], [-1.395, 6.571, 14.809], [-3.014, 9.752, 15.642], [-4.933, 5.898, 15.647], [2.111, 7.188, 15.637], [0.19, 3.339, 15.65], [-0.447, 8.472, 15.636], [-2.371, 4.622, 15.64], [-2.15, 8.268, 16.005], [-4.072, 4.418, 16.007], [-4.72, 9.55, 16.007], [-6.641, 5.696, 16.017], [0.408, 6.989, 16.001], [-1.514, 3.137, 16.011], [-3.122, 6.322, 16.833], [-1.2, 10.167, 16.832], [-5.687, 7.604, 16.833], [-3.766, 11.449, 16.837], [-0.562, 5.043, 16.829], [1.36, 8.887, 16.833], [-5.395, 4.977, 17.676], [-3.475, 8.826, 17.676], [-0.269, 2.416, 17.679], [1.652, 6.263, 17.67], [-2.835, 3.7, 17.677], [-0.912, 7.549, 17.675], [-2.522, 10.726, 18.504], [-4.445, 6.882, 18.502], [2.606, 8.162, 18.497], [0.684, 4.322, 18.495], [0.038, 9.447, 18.5], [-1.883, 5.605, 18.502], [-1.664, 9.245, 18.87], [-3.587, 5.398, 18.869], [-4.226, 10.524, 18.867], [-6.148, 6.679, 18.859], [0.901, 7.962, 18.864], [-1.025, 4.123, 18.86], [-2.636, 7.302, 19.696], [-4.562, 3.456, 19.703], [-5.197, 8.584, 19.688], [-7.115, 4.725, 19.683], [-0.073, 6.023, 19.685], [-1.999, 2.17, 19.669]]}}], "notes_on_the_results": {"notes": ["the search could add or remove atoms at the chemical potentials given, as if from a reservoir, and the interface energy includes what that gained; had the two crystals been their only source, with pure elements left over, the same cells would give 2.62 J/m², or less if those elements reacted in turn"]}, "run_times": ["structure search with the learned potential PET-MAD, 8 runs (119 to 260 atoms): 590 to 1,420 s each on 16 vCPUs (AMD EPYC, Intel Xeon).", "r²SCAN relaxation in our DFT code, 3 runs (156 to 220 atoms): 171 to 284 s each on 16 vCPUs (AMD EPYC).", "r²SCAN single point in our DFT code (220 atoms): 2,437 s on 16 vCPUs (Intel Xeon).", "r²SCAN single point in our DFT code, 2 runs (156 to 190 atoms): 148 to 199 s each on 16 vCPUs (AMD EPYC, Intel Xeon)."]}